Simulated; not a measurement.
{"formula": "Na3Sm2YS6", "space_group": "C2/m", "property": "orbital make-up of the electronic states", "method": {"name": "r²SCAN, with Löwdin's projections of the states", "program": "our DFT code", "known_error": "In our tests on 61 crystals, our DFT code and VASP agreed within 0.05 eV on a centre and 1 point on a share nine times in ten, but another choice of orbitals often changes a share by 10 to 60% of itself, and typically moves a centre by 0.1 eV, or by 0.3 for an early metal's d and 0.7 for a metal's p."}, "notes": ["Our DFT code projects the states on free atoms' orbitals, made orthogonal by Löwdin's method, and our own script averages over energy, so counts and shares are approximate.", "A shell's centre is the mean energy of the middle 80% of its filled states, over all its element's atoms, and its marks are the means around their 10% and 90% points. Its count includes its share of the bonds, so a formally empty shell has one too.", "Energies are from the valence-band top, and states are counted down to −17 eV. A shell may have gaps between its marks, so its centre is a mean and needn't be a level. Weight in a distant band can pull a mark far out, and the centre too.", "The shares of the highest filled and the lowest empty state are means over any states that are degenerate with them. Those within 0.3 eV can differ, since a flatter band nearby can outweigh that state.", "The rest of the states lies in shells that aren't named, such as most elements' outer s, or in no orbital, as between the atoms. Most metals' empty p shells aren't projected on, so their neighbours' counts and shares take in part of that weight.", "The d shells of Sm and Y are wide enough to take in part of the neighbours' states, so their weight in the filled states can be too high.", "The remaining notes are on the crystal's structure and ground state.", "Sm is calculated as trivalent, with its 4f electrons held in the core, so their moment and levels are left out. Its PAW file is pslibrary's, regenerated with an added f projector that was set by agreement with VASP.", "Sm's empty 4f level may really lie below the conduction band, and narrow the gap.", "The gap in r²SCAN is usually too narrow, unless a real 4f level lies inside it."], "values": {"filled_shells": {"Sm 5d": {"electrons_per_atom": 1.8, "centre_eV": null, "lower_mark_eV": null, "upper_mark_eV": -1.1}, "Y 4d": {"electrons_per_atom": 1.7, "centre_eV": null, "lower_mark_eV": null, "upper_mark_eV": -1.0}, "S 3p": {"electrons_per_atom": 4.9, "centre_eV": -1.42, "lower_mark_eV": -2.5, "upper_mark_eV": -0.5}}, "shares_within_0.3_eV_of_the_valence_band_top_percent": {"S 3p": 96, "Sm 5d": 1, "Y 4d": 1, "the rest": 2}, "shares_within_0.3_eV_of_the_conduction_band_bottom_percent": {"Sm 5d": 56, "Y 4d": 23, "S 3p": 10, "the rest": 11}, "shares_of_the_highest_filled_state_percent": {"S 3p": 99, "the rest": 1}, "shares_of_the_lowest_empty_state_percent": {"Sm 5d": 57, "Y 4d": 24, "S 3p": 8, "the rest": 11}}, "structure": {"cell": {"a": 6.987, "b": 12.104, "c": 7.028, "beta": 109.36}, "sites": [["Na", "2a", 0, 0, 0], ["Na", "4g", 0, 0.3333, 0], ["Sm", "4h", 0, 0.1666, 0.5], ["Y", "2d", 0, 0.5, 0.5], ["S", "4i", 0.2488, 0, 0.7308], ["S", "8j", 0.2413, 0.3358, 0.7315]], "relaxed_in": "r²SCAN", "starting_structure": "a calculated one from the Alexandria database"}, "ground_state": {"method": "r²SCAN", "program": "our DFT code", "energy_above_hull_meV_per_atom": 1, "magnetic_order_without_4f_moments": "none"}, "notes_on_the_results": {"notes": ["Part of Sm 5d lies far down, among the s bands, which pull its lower mark down to −10.8 eV, and can pull its centre too, which comes out at −2.73 eV, so neither is given as a value.", "Part of Y 4d lies far down, among the s bands, which pull its lower mark down to −11.0 eV, and can pull its centre too, which comes out at −2.73 eV, so neither is given as a value."]}, "run_times": {"this_property": ["Our DFT code, r²SCAN single point with density of states (12 atoms, 100 k-points, 900-point k-mesh for the density of states): 54 s on 16 vCPUs (Intel Xeon)."]}}